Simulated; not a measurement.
{"formula": "BiMgF5", "space_group": "C2/c", "property": "refractive index and optical absorption", "method": {"name": "r²SCAN with spin–orbit coupling, by independent particles, with the shift that would give HSE06's gap without the coupling, and without excitons, local fields or phonons", "program": "dft", "known_error": "In our tests it missed 15 measured gaps of compounds of Tl, Pb or Bi by 0.4 eV on average, mostly too low, and eight refractive indices were 4% too high."}, "notes": ["Each transition is smeared by 0.1 eV, which limits how well an onset is placed.", "The remaining notes are on the crystal's structure and ground state.", "Without spin–orbit coupling, the gap in r²SCAN of a compound of Pb, Bi or Po can be far wider than the real one, as it is in PbTe and Bi₂Te₃.", "With spin–orbit coupling a gap in r²SCAN is usually too narrow, so it needn't be nearer the real one than the gap without."], "caution": "The crystal's structure or ground state is in some doubt; see the notes after the results.", "structure": {"cell": {"a": 9.099, "b": 6.634, "c": 7.668, "beta": 114.81}, "sites": [["Bi", "4e", 0, 0.4455, 0.25], ["Mg", "4a", 0, 0, 0], ["F", "4e", 0, 0.0831, 0.25], ["F", "8f", 0.002, 0.3018, 0.9577], ["F", "8f", 0.2353, 0.006, 0.6182]], "relaxed_in": "r²SCAN", "starting_structure": "a calculated one from the Alexandria database"}, "values": {"refractive_index_at_long_wavelengths": 1.6, "electronic_permittivity": 2.56, "refractive_index_at_589_nm": 1.62, "birefringence_at_long_wavelengths": 0.008, "birefringence_at_589_nm": 0.009, "abbe_number": 37, "onset_of_direct_absorption_at_1_per_μm_eV": 5.81, "onset_above_band_gap_eV": 0.18, "onset_of_direct_absorption_at_10_per_μm_eV": 5.86, "direct_absorption_at_589_nm_per_μm": 0, "efficiency_of_an_ideal_solar_cell_0.5_μm_thick_by_direct_absorption_percent": 0.0}, "ground_state": {"method": "r²SCAN", "program": "dft", "energy_above_hull_meV_per_atom": 61, "magnetic_order": "none"}, "notes_on_the_results": {"notes": ["Every transition is moved up by 0.90 eV, which without the coupling would make the least direct gap 6.64 eV, as in HSE06. The coupling narrows r²SCAN's least direct gap by 0.83 eV, to 4.91 eV, which the shift makes 5.81 eV. It narrows r²SCAN's band gap by 0.84 eV, and the same change turns the 6.46 eV in HSE06 into 5.63 eV.", "All polarisations reach 1 per μm together, at 5.81 eV.", "Up to 13 eV, the mean ε₂, smoothed, has peaks of 4.6 at 6.1 eV, 0.97 at 7.4 eV, 5.9 at 8.3 eV and 2.2 at 10.5 eV.", "Without the coupling, by the same functional and shift, absorption would reach 1 per μm at 6.64 eV, which is 0.18 eV above its band gap of 6.46 eV; the spread between polarisations would be 0.13 eV; the index at 589 nm would be 1.59; the Abbe number would be 46.0; a film's efficiency would be 0.0%.", "The remaining notes are on the crystal's structure and ground state.", "Learned potentials relaxed some other structures of this formula and put them higher, and DFT didn't calculate them, so one may still be lower."]}, "run_times": {"this_property": ["r²SCAN single point (14 atoms, 48 k-points): 10 s on 4 vCPUs (AMD EPYC).", "HSE06 single point with band energies (14 atoms, 30 k-points, bands at 4 k-points): 22 s on 16 vCPUs (AMD EPYC).", "r²SCAN+SOC single point with band energies (14 atoms, 48 k-points, with a search for the band edges over many further k-points): 9 s on 16 vCPUs (AMD EPYC).", "r²SCAN+SOC single point with independent-particle optics (14 atoms, 75 k-points, 2,025-point k-mesh for the optics, 96 empty bands): 17 min on 32 vCPUs (AMD EPYC).", "r²SCAN single point with independent-particle optics (14 atoms, 75 k-points, 2,025-point k-mesh for the optics, 48 empty bands): 2.1 min on 16 vCPUs (AMD EPYC).", "r²SCAN single point with independent-particle optics (14 atoms, 75 k-points, 48 empty bands): 5.2 min on 4 vCPUs (AMD EPYC).", "Together these used 10 vCPU-hours."]}}